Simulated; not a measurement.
{"formula": "LaPt5Ge2", "space_group": "Immm", "property": "plasma frequency and Fermi velocity", "method": {"name": "r²SCAN", "program": "The DFT code and BoltzTraP2 26.3.1", "known_error": "In our tests on 28 metals, its plasma frequencies missed the measured ones by 13% in the median and were mostly too high, most of all in the magnets Fe and FeSn, at 1.7 and 2.6 times the measured."}, "notes": ["BoltzTraP2 interpolated the bands from 645 irreducible k-points. The sums over the Fermi surface are at 300 K, without spin–orbit coupling. The plasma frequency is Drude's, unscreened. All electrons are taken to have one mean free path λ, which isn't calculated. Correlations that make electrons heavier are left out."], "values": {"plasma_frequency_eV": 3.56, "rms_fermi_velocity_1e5_m_per_s": 4.31, "resistivity_times_mean_free_path_1e-16_ohm_m2": 18.5, "lowest_plasma_frequency_eV": 3.43, "highest_plasma_frequency_eV": 3.79, "resistivity_times_mean_free_path_along_best_axis_1e-16_ohm_m2": 14.9, "resistivity_times_mean_free_path_along_worst_axis_1e-16_ohm_m2": 22.2}, "structure": {"cell": {"a": 4.035, "b": 7.152, "c": 9.86}, "sites": [["La", "2a", 0, 0, 0], ["Pt", "2d", 0.5, 0, 0.5], ["Pt", "8l", 0, 0.1967, 0.3549], ["Ge", "4j", 0.5, 0, 0.2516]], "relaxed_in": "r²SCAN", "starting_structure": "a calculated one from the Alexandria database"}, "ground_state": {"method": "r²SCAN", "program": "dft", "energy_above_hull_meV_per_atom": 30, "magnetic_order": "none"}, "notes_on_the_results": {"notes": ["The plasma frequency is 3.79 eV along b, 3.45 along c and 3.43 along a, with a root mean square of 3.56. On their own k-mesh, these sums have 0.46 states per eV and atom at the Fermi level.", "The resistivity times λ is 14.9 × 10⁻¹⁶ Ω m² along b, 20.0 along a and 22.2 along c, with a harmonic mean of 18.5."]}, "run_times": {"this_property": ["r²SCAN single point with band energies (8 atoms, 320 k-points, bands at 98 k-points): 18 s on 4 vCPUs (AMD EPYC).", "r²SCAN single point with band energies, 4 runs (8 atoms, 320 k-points): from 8 s to 14 s (both of those: bands at 320 k-points) on 16 vCPUs (AMD EPYC), summing to 46 s.", "BoltzTraP2, band interpolation and Boltzmann transport, 3 runs (8 atoms, 5 bands): from 4 s (98 irreducible k-points) to 6 s (645 irreducible k-points) on 4 vCPUs (AMD EPYC), summing to 15 s.", "Together these used 14 vCPU-minutes."]}}